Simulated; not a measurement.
{"formula": "CaAuZnGa2", "space_group": "Imm2", "property": "Mössbauer parameters", "of": {"nucleus": "197Au"}, "method": {"name": "r²SCAN", "program": "dft", "known_error": "Those of linear gold(I) were 11 to 38% too small, and those of square-planar gold(III) up to 1.9 mm/s off, most of all where the measured one is near zero."}, "notes": ["Spin–orbit coupling is left out, which can move the gradients at and beside Au. In our tests it moved some heavy elements' by next to nothing, and Bi's in Bi₂Se₃ by over half.", "The line was fitted to shifts from −1.47 to +2.45 mm/s, so one outside that range may be further off."], "values": {"sites": {"Au": {"isomer_shift_mm_per_s": null, "quadrupole_splitting_mm_per_s": -1.44, "Vzz_1e21_V_per_m2": -12.4, "asymmetry": 0.76, "Vzz_axis": "along c (towards a neighbouring Ga)"}}}, "structure": {"cell": {"a": 4.151, "b": 4.219, "c": 11.171}, "sites": [["Ca", "2a", 0, 0, 0], ["Au", "2a", 0, 0, 0.3893], ["Zn", "2b", 0, 0.5, 0.7438], ["Ga", "2a", 0, 0, 0.6152], ["Ga", "2b", 0, 0.5, 0.2506]], "relaxed_in": "r²SCAN", "starting_structure": "a calculated one from the Alexandria database"}, "ground_state": {"method": "r²SCAN", "program": "dft", "energy_above_hull_meV_per_atom": 4, "magnetic_order": "none"}, "notes_on_the_results": {"notes": ["The parameters are for atoms at rest. Velocities are for the γ ray of 77.3 keV. The splitting has the sign of eQVzz, for the ground level's tabulated quadrupole moment Q of +547 mb (Stone, IAEA, INDC(NDS)-0833, 2021).", "At Au the isomer shift comes out as +4.72 mm/s.", "By Löwdin's projections in the DFT code, Au's d orbitals hold 9.63 electrons, and dxy + dx²−y² − (dxz + dyz)/2 − dz² is +0.03, with z along the axis of Vzz. These counts move charge from anions to cations, so they compare only between sites with like neighbours, and to about 0.03 electron. A positive imbalance makes Vzz more positive, but uneven p orbitals, which aren't counted, often outweigh it.", "The isomer shift is against a source in Pt, from the density at the nucleus by a straight line that is fitted to the measured shifts of 12 sites. It misses those by nearly a fifth of their range, so the shift isn't given as a value."]}, "run_times": {"this_property": ["r²SCAN single point with electric field gradients (5 atoms, 4,000 k-points): 69 s on 4 vCPUs (Intel Xeon).", "r²SCAN single point with electric field gradients on a coarser k-mesh as a check (5 atoms, 1,944 k-points): 36 s on 4 vCPUs (Intel Xeon).", "r²SCAN single point (5 atoms, 864 k-points): 32 s on 4 vCPUs (AMD EPYC).", "Together these used 9.1 vCPU-minutes."]}}